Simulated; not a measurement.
{"formula": "Au3Zn2Ga2", "space_group": "C2/m", "property": "Bader charges", "method": {"name": "r²SCAN, with Bader's analysis of the density", "program": "our DFT code", "known_error": "In our tests on over 100 crystals, our DFT code's and VASP's mean charges of an element differed by 0.01 e in the median, and by about 0.3 e at most, in perchlorates, where our DFT code's match a calculation with all the electrons."}, "notes": ["Sites are numbered by element in the order of the structure's list, and are given only where an element's atoms differ by 0.05 e or more.", "A Bader charge is not an oxidation state: in a salt it's usually smaller, and in an alloy it also counts how the atoms share the space.", "Our own script averages the atoms' charges, and gives any maximum of the density on a bond between two like atoms of a non-metal or metalloid to those atoms.", "Electrons between the atoms, as in an electride, count as an atom's unless the density has a maximum there.", "The values leave out spin–orbit coupling."], "values": {"mean_charges_e": {"Au": -0.77, "Zn": 0.53, "Ga": 0.63}, "charges_of_unlike_sites_e": {"Au1": -0.62, "Au2": -0.85}, "mean_basin_volumes_Å3": {"Au": 21.8, "Zn": 12.6, "Ga": 15.0}}, "structure": {"cell": {"a": 8.089, "b": 4.119, "c": 8.081, "beta": 116.28}, "sites": [["Au", "2a", 0, 0, 0], ["Au", "4i", 0.2685, 0, 0.729], ["Zn", "4i", 0.3622, 0, 0.1289], ["Ga", "4i", 0.091, 0, 0.3759]], "relaxed_in": "r²SCAN", "starting_structure": "a calculated one from the Alexandria database"}, "ground_state": {"method": "r²SCAN", "program": "our DFT code", "energy_above_hull_meV_per_atom": 59, "magnetic_order": "none"}, "run_times": {"this_property": ["Our DFT code, r²SCAN single point with Bader charges (7 atoms, 720 k-points): 37 s on 4 vCPUs (AMD EPYC)."]}}